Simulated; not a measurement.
{"formula": "GeAsS", "space_group": "Pnna", "property": "Seebeck coefficient against doping and temperature", "of": {"carriers": "holes"}, "method": {"name": "Boltzmann equation at a constant relaxation time, on r²SCAN's bands with spin–orbit coupling and without rVV10", "program": "The DFT code and BoltzTraP2 26.3.1", "known_error": "In our only tests with gaps over 1 eV in r²SCAN, on three oxides and TiCoSb, whose gaps reach 2.2 eV, it fell short of all 14 measured coefficients, typically by a third. Our checks add no k-points between the lines that a note describes, so a value can occasionally be off by several times what they show, above all where many bands cross near an edge, as in a supercell."}, "notes": ["Each mass is that of one parabolic band with as many holes and the same conductivity or Seebeck coefficient.", "The values without an axis are for grains of all orientations side by side.", "While one sign of carrier conducts, the coefficient depends on how the relaxation time changes with energy, and not on its length. The second set of values has scattering in proportion to the density of states, which in doped crystals missed measurements by more, nearly always falling short, and sometimes had the wrong sign.", "Doping only moves the Fermi level in the static crystal's bands, which is crude at 10²¹ per cm³. Phonon drag and polarons are left out, and whether the crystal can be so doped or so heated isn't calculated.", "The remaining notes are on the crystal's structure and ground state.", "The gap in r²SCAN+rVV10 is typically 20 to 30% too narrow, by our tests."], "caution": "Some of these results are doubtful; see the notes after them.", "values": {"net_doping_per_cm3": [1e+18, 1e+19, 1e+20, 1e+21], "seebeck_coefficient_microvolt_per_K": {"300 K": [608, 413, 244, 115], "600 K": [740, 542, 347, 161], "900 K": [782, 584, 386, 191]}, "seebeck_coefficient_with_scattering_by_density_of_states_microvolt_per_K": {"300 K": [473, 276, 95, 14], "600 K": [619, 421, 228, 78], "900 K": [698, 500, 304, 131]}, "seebeck_coefficient_by_axis_microvolt_per_K": {"a": {"300 K": [595, 401, 231, 107], "600 K": [732, 534, 338, 156], "900 K": [780, 581, 384, 191]}, "b": {"300 K": [624, 429, 256, 115], "600 K": [745, 547, 351, 163], "900 K": [786, 588, 390, 194]}, "c": {"300 K": [598, 404, 239, 121], "600 K": [740, 542, 347, 163], "900 K": [780, 581, 383, 187]}}, "conductivity_over_relaxation_time_1e18_per_ohm_m_s": {"300 K": [0.022, 0.22, 1.9, 13], "600 K": [0.012, 0.12, 1.2, 9.9], "900 K": [0.0091, 0.091, 0.9, 8.0]}, "conductivity_over_relaxation_time_by_axis_1e18_per_ohm_m_s": {"a": {"300 K": [0.017, 0.17, 1.5, 8.9], "600 K": [0.0087, 0.087, 0.84, 6.8], "900 K": [0.0063, 0.063, 0.62, 5.5]}, "b": {"300 K": [0.027, 0.27, 2.5, 18], "600 K": [0.016, 0.16, 1.6, 13], "900 K": [0.012, 0.12, 1.2, 11]}, "c": {"300 K": [0.022, 0.21, 1.8, 12], "600 K": [0.012, 0.12, 1.1, 9.6], "900 K": [0.0087, 0.087, 0.86, 7.6]}}, "fermi_level_below_the_valence_band_top_eV": {"300 K": [-0.11, -0.05, 0.02, 0.1], "600 K": [-0.31, -0.19, -0.07, 0.07], "900 K": [-0.53, -0.35, -0.17, 0.02]}, "conductivity_mass_in_electron_masses": {"300 K": [1.3, 1.3, 1.5, 2.2], "600 K": [2.3, 2.3, 2.4, 2.8], "900 K": [3.1, 3.1, 3.1, 3.5]}, "seebeck_mass_in_electron_masses": {"300 K": [2.4, 2.5, 3.0, 4.3], "600 K": [3.4, 3.4, 3.4, 3.4], "900 K": [3.1, 3.1, 3.1, 3.0]}, "highest_power_factor_over_relaxation_time_1e10_W_per_m_K2_s": {"300 K": 18, "600 K": 26, "900 K": 29}, "doping_at_that_power_factor_per_cm3": {"300 K": 6e+20, "600 K": 8e+20, "900 K": 1e+21}, "seebeck_coefficient_at_that_power_factor_microvolt_per_K": {"300 K": 142, "600 K": 180, "900 K": 191}, "gap_of_these_bands_eV": 2.11}, "structure": {"cell": {"a": 4.981, "b": 10.004, "c": 11.635}, "sites": [["Ge", "4c", 0.25, 0, 0.2373], ["Ge", "4d", 0.6909, 0.25, 0.25], ["As", "8e", 0.0814, 0.5897, 0.8751], ["S", "8e", 0.0743, 0.651, 0.3811]], "relaxed_in": "r²SCAN+rVV10", "starting_structure": "a guess, made by putting other elements into another crystal's structure, and relaxing or resizing it with learned potentials"}, "ground_state": {"method": "r²SCAN+rVV10", "program": "dft", "energy_above_hull_meV_per_atom": 0, "magnetic_order": "none"}, "notes_on_the_results": {"notes": ["The bands have a gap of 2.11 eV, against a gap of 2.12 eV without spin–orbit coupling.", "Within 0.3 eV of their top, the valence bands have maxima at a point near k = (0.36, 0, 0) (2 valleys), at the zone-boundary point k = (0, 0, 0.5) (one valley, shared by 2 bands, 0.06 eV lower), at a point near k = (0.36, 0, 0.14) (2 valleys, 0.07 eV lower), at the zone-boundary point k = (0.5, 0, 0.5) (one valley, 0.12 eV lower) and further off at other points. Here k is in the reciprocal axes of the conventional cell. Valleys with a barrier of under 15 meV between them count as one. Where two bands cross, the interpolation can make the crossing look like a valley.", "The sums count the calculated bands' states within 1.2 eV of the band edges, with BoltzTraP2's limit on the Fermi function's argument (fd._FD_XMAX) set to 60. For the second set, our script finds the mean squared velocity at each energy in bins of 0.005 meV, on up to eight randomly shifted k-meshes.", "BoltzTraP2 interpolated the bands from 406 k-points that symmetry leaves distinct, and misses further points near the edges by about 2 meV. The crystal's lattice planes lie up to 11.6 Å apart, so each k-point near a band edge was put on a line of 12 across the zone, at right angles to those planes. As a check, the sums were repeated with lines of half as many, and with a Fourier series that is smoother from one line to the next, each time with other random shifts. That changes the given tables of Seebeck coefficients and conductivities by 3% or less, with a coefficient's size taken as at least 86 μV/K and at most 500.", "The highest power factor is sought among the dopings of 10¹⁷ to 10²¹ per cm³ that give the coefficient the carriers' own sign, and leave the Fermi level within 0.5 eV of the gap. At 900 K it is still rising at one of those limits."]}, "run_times": {"this_property": ["r²SCAN single point (24 atoms, 16 k-points): 14 s on 4 vCPUs (AMD EPYC).", "r²SCAN single point (24 atoms, 72 k-points): 11 s on 16 vCPUs (AMD EPYC).", "r²SCAN single point with band energies, 3 runs (24 atoms, 16 k-points): from 9 s (bands at 20 k-points) to 19 s (bands at 53 k-points) on 16 vCPUs (AMD EPYC), summing to 42 s.", "r²SCAN single point with band energies (24 atoms, 16 k-points, bands at 10 k-points): 21 s on 4 vCPUs (AMD EPYC).", "r²SCAN+SOC single point with band energies, 4 runs (24 atoms, 16 k-points): from 19 s (bands at 5 k-points) to 2.1 min (bands at 125 k-points) on 16 vCPUs (AMD EPYC), summing to 4.1 min.", "r²SCAN+SOC single point with band energies, 2 runs (24 atoms, 16 k-points): 5.5 min (bands at 120 k-points) and 5.5 min (bands at 121 k-points) on 16 vCPUs (Intel Xeon).", "BoltzTraP2, band interpolation and Boltzmann transport, 3 runs (24 atoms, 24 bands): from 18 s (406 irreducible k-points) to 37 s (309 irreducible k-points) on 4 vCPUs (AMD EPYC), summing to 85 s.", "BoltzTraP2, band interpolation and search for valleys (24 atoms, 24 bands, 171 irreducible k-points): 5 s on 4 vCPUs (Intel Xeon).", "Together these used 4.4 vCPU-hours."]}}